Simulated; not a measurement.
{"formula": "Sc2GaSb", "space_group": "Cmcm", "property": "Mössbauer parameters", "of": {"nucleus": "121Sb"}, "method": {"name": "r²SCAN", "program": "dft", "known_error": "In our tests its isomer shifts missed 16 measured ones by 0.5 mm/s on average, and its quadrupole couplings missed 83 measured ones of various elements, three of them Sb's, by 10% in the median."}, "notes": ["The parameters are for atoms at rest. Velocities are for the γ ray of 37.13 keV. The coupling is eQVzz, for the ground level's tabulated quadrupole moment Q of −543 mb (Stone, IAEA, INDC(NDS)-0833, 2021).", "The isomer shift is against InSb, from the density at the nucleus by a straight line that is fitted to the measured shifts of 16 sites. In our tests that line put InSb itself at +0.47 mm/s, and not at zero. How well it ranks similar crystals hasn't been tested.", "Spin–orbit coupling is left out, which can move the gradients at and beside Sb. In our tests it moved some heavy elements' by next to nothing, and Bi's in Bi₂Se₃ by over half."], "structure": {"cell": {"a": 4.155, "b": 21.854, "c": 4.024}, "sites": [["Sc", "4c", 0, 0.0583, 0.25], ["Sc", "4c", 0, 0.324, 0.25], ["Ga", "4c", 0, 0.4621, 0.25], ["Sb", "4c", 0, 0.1882, 0.25]], "relaxed_in": "r²SCAN", "starting_structure": "a calculated one from the Alexandria database"}, "values": {"sites": {"Sb": {"isomer_shift_mm_per_s": 1.23, "quadrupole_coupling_mm_per_s": 0.92, "Vzz_1e21_V_per_m2": -2.1, "asymmetry": 0.5, "Vzz_axis": "along b (towards a neighbouring Sc)"}}}, "ground_state": {"method": "r²SCAN", "program": "dft", "energy_above_hull_meV_per_atom": 41, "magnetic_order": "none"}, "notes_on_the_results": {"notes": ["By Löwdin's projections, Sb's valence shell holds 1.60 s and 4.06 p electrons, of which the p orbital along the axis of Vzz holds 1.37 electrons, and the two across it 1.35 each on average. These counts move charge from anions to cations, so they compare only between sites with like neighbours, and to about 0.03 electron. In our tests an imbalance of under 0.2 electron followed the gradient poorly. In a few test crystals an s electron was worth about −19 mm/s of shift, and a p electron +1."]}, "run_times": {"this_property": ["r²SCAN single point with electric field gradients, 2 runs (8 atoms): 11 s (990 k-points) and 22 s (2,340 k-points) on 16 vCPUs (AMD EPYC).", "r²SCAN single point (8 atoms, 480 k-points): 28 s on 4 vCPUs (AMD EPYC).", "Together these used 11 vCPU-minutes."]}}